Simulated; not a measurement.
{"formula": "Sc4Ti2N3S3", "space_group": "C2/c", "property": "relaxed structure and formation energy", "method": {"name": "r²SCAN", "program": "dft", "known_error": "On compounds other than oxides and halides in our tests, it missed measured formation enthalpies by 0.06 eV per atom and volumes by 1.6% on average. Its competing phases and elements may have used any of our builds. Put on one zero, their energies agreed within 0.13 meV per atom in nine of ten, but about one magnetic run in fifty ended in another state."}, "notes": ["A learned potential took the relaxation's first steps, and DFT finished it. No distortion of lower symmetry was looked for, except any that an order of spins or orbitals brings, so the crystal may be unstable against one.", "The hull is built from a list of measured and predicted phases of these elements, in the same method. Most of those were relaxed by a learned potential and then loosely by DFT, which in a few left the potential's cell as it was.", "In our tests the cohesive energies of 22 transition metals missed by 0.4 eV per atom on average, and a compound carries its elements' errors in proportion.", "The states at the Fermi level are averaged over about 0.1 eV.", "A label such as Sc1 counts that element's sites, in the structure's order.", "Our list of phases has no other structure of this formula, so none was compared."], "values": {"formation_energy_eV_per_atom": -1.99, "energy_above_hull_meV_per_atom": 90, "cohesive_energy_eV_per_atom": 6.05, "band_gap_eV": 0.0, "states_at_fermi_level_per_eV_per_atom": 0.28, "unenhanced_sommerfeld_coefficient_mJ_per_K2_per_mol_of_atoms": 0.67, "density_g_per_cm3": 4.23, "volume_Å3_per_atom": 13.54, "magnetic_order": "none", "dimensions_of_bonding": 3, "is_polar": false, "nearest_neighbours_Å": {"Ti–N": 2.15, "Sc–N": 2.24, "Ti–S": 2.56}, "neighbours": {"Sc1 and Sc2": "3 N at 2.24 to 2.25 Å, 3 S at 2.58 to 2.59 Å, 4 Ti at 2.95 to 3.31 Å and 6 Sc at 3.02 to 3.40 Å [ScN₃S₃ octahedron, angles 81 to 95°]", "Ti": "3 N (1 at 2.15, 1 at 2.16 and 1 at 2.19 Å), 3 S (1 at 2.56 and 2 at 2.58 Å), 1 Ti at 2.83 Å and 8 Sc at 2.95 to 3.31 Å [TiN₃S₃ octahedron, angles 75 to 98°]", "N1": "2 Ti at 2.19 Å and 4 Sc at 2.24 Å", "N2": "2 Ti at 2.15 and 2.16 Å and 4 Sc (2 at 2.24 and 2 at 2.25 Å)", "S1 and S2": "2 Ti at 2.56 to 2.58 Å and 4 Sc at 2.58 to 2.59 Å"}, "lowest_mixture_of_other_formulas": [{"formula": "Ti6N5", "space_group": "C2/m", "share_of_atoms": 0.266, "formation_energy_eV_per_atom": -1.854, "structure_is_from": "Alexandria"}, {"formula": "Sc5S6", "space_group": "C2/m", "share_of_atoms": 0.266, "formation_energy_eV_per_atom": -2.213, "structure_is_from": "Alexandria"}, {"formula": "Sc5TiN6", "space_group": "C2/m", "share_of_atoms": 0.258, "formation_energy_eV_per_atom": -2.145, "structure_is_from": "Alexandria"}, {"formula": "ScS", "space_group": "P6_3/mmc", "share_of_atoms": 0.21, "formation_energy_eV_per_atom": -2.123, "structure_is_by_analogy": true}], "energy_above_that_mixture_meV_per_atom": 90}, "structure": {"cell": {"a": 9.872, "b": 5.711, "c": 11.983, "beta": 105.86}, "sites": [["Sc", "8f", 0.1175, 0.0818, 0.1023], ["Sc", "8f", 0.2151, 0.0835, 0.3977], ["Ti", "8f", 0.0516, 0.4176, 0.9082], ["N", "4c", 0.25, 0.25, 0], ["N", "8f", 0.0822, 0.2534, 0.4999], ["S", "4e", 0, 0.9007, 0.25], ["S", "8f", 0.159, 0.4236, 0.2495]], "relaxed_in": "r²SCAN", "before_relaxation": {"source": "a calculated one from the Open Quantum Materials Database", "space_group": "C2/c", "cell": {"a": 9.833, "b": 5.684, "c": 12.059, "beta": 105.71}, "sites": [["Sc", "8f", 0.1176, 0.0824, 0.1026], ["Sc", "8f", 0.2151, 0.0841, 0.3975], ["Ti", "8f", 0.0522, 0.4166, 0.9079], ["N", "4c", 0.25, 0.25, 0], ["N", "8f", 0.0821, 0.2536, 0.4999], ["S", "4e", 0, 0.9007, 0.25], ["S", "8f", 0.1587, 0.4247, 0.2494]]}}, "notes_on_the_results": {"notes": ["Through its 3 N and 3 S, each Sc shares a face with 1 Sc, edges with 5 Sc and 4 Ti, and corners with 5 Sc (Sc–N/S–Sc 132 to 180°) and 4 Ti. Through its 3 N and 3 S, Ti shares a face with 1 Ti, edges with 8 Sc and 1 Ti, and corners with 8 Sc and 1 Ti (Ti–N–Ti 180°).", "The formation energy is relative to hcp Sc (ferromagnetic in r²SCAN, unlike the real metal; the moments lower that metal by about 40 meV per Sc atom), ω-Ti (lower in r²SCAN than its usual form), N₂ molecules and orthorhombic S₈.", "No lower state came from starting with parallel or opposed spins."]}, "run_times": {"relaxation_and_ground_state": ["The learned potential PET-MAD, first guess at the structure, which DFT may not use (24 atoms): 13 s on 4 vCPUs (Intel Xeon).", "r²SCAN single point (24 atoms, 32 k-points, spin-polarised): 69 s on 4 vCPUs (Intel Xeon).", "r²SCAN single point, 10 runs: from 9 s (24 atoms, 96 k-points, light settings) to 57 s (24 atoms, 96 k-points, spin-polarised, light settings) on 16 vCPUs, summing to 4.5 min.", "r²SCAN relaxation (24 atoms, 144 k-points, 6 steps): 24 s on 16 vCPUs (AMD EPYC).", "r²SCAN single point with band energies (24 atoms, 144 k-points, bands at 219 k-points): 27 s on 16 vCPUs (AMD EPYC).", "Together these used 91 vCPU-minutes."]}}